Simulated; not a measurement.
{"series": "A molecule breaks one of a surface atom's bonds (the etchant: F₂; the proton's relay: none; the surface: Si(100)-(2×1), with one Br on each dimer atom; the site: 1; the atom's end groups at first: Br; the kind of bond: one to the solid; the earlier steps' gas: Br₂)", "what_changes": "the number of earlier steps on that atom", "about": "These values are gathered from the members' own records, and the series may have further members that aren't given here. A pair of members is compared in the methods that have both. The methods disagree on it if two put it in opposite orders, each by more than any stated margin, and it's otherwise too close to tell if one is within that margin. Signs are counted likewise. A percentage is null where the mean size is within the margin. Agreement between methods doesn't show that they're right.", "quantities": [{"quantity": "the reaction energy, in eV", "methods_and_checks": ["Plane-wave PAW DFT on slabs in VASP 6.6.1, with no zero-point terms. A learned potential proposed the structures, r²SCAN+rVV10 converged them, and any other method is a single point on those. Where 17 saddles from the same search were set against experiments, mostly for small molecules on silicon and metals, r²SCAN+rVV10's energy from the gas was off by 0.38 eV on average (70% of their mean size), and too low in 16. Against seven measured activation energies of eliminations from silanes, halodisilanes and germanes in the gas, r²SCAN+rVV10 with zero-point terms was off by 0.18 eV on average (8%), and missed our mark on the changes between like reactions (0.28 eV off, or about 100% of their mean size). On those molecules ωB97M-V (7%) and CCSD(T) (5%) met our marks. The highest step of one atom's removal didn't predict the measured activation energies of eight whole etches of Si and SiO₂, and missed our mark. Three of those, all by halogens or their atoms, had a stage for which no path to a stable product was found, and the other five were off by 0.8 eV on average (about 80%). These checks, and any counts of repeated searches, are from calculations in our DFT code, another code. The quickest 26 of 28 steps that were searched afresh in both codes had the same sort of outcome, though in one a search found only a part of the path. Their r²SCAN+rVV10 barriers and other energies differed by a mean 0.018 eV (under 2%), and by at most 0.05 eV but for two reaction energies (0.13 and 0.28 eV), whose searches probably found different products. The other 2 weren't compared. RPBE has no dispersion term, so can put a state that dispersion binds, as it does a large adsorbed molecule, far too high. The methods' agreement is therefore also counted without it."], "members": [{"member": "0, (*Si)₂(*SiBr)SiBr, bond to *SiBr (a dimer bond)", "note": "Its own record lists a doubt. A search for the etchant's first reaction there has a record of its own. It's to the lowest product found. The first search's product gives -6.42 eV in r²SCAN+rVV10. ", "r²SCAN+rVV10": -7.42, "HSE06-D3(BJ)": -7.13, "rev-vdW-DF2": -6.96, "RPBE": -6.06}, {"member": "1, (*Si)₂SiBr₂, bond to *Si (a back bond)", "note": "Its own record lists a doubt. A search for the etchant's first reaction there has a record of its own. One of its site's halogens bridges two atoms. Its layer is crowded, and the value includes that strain or its relief.", "r²SCAN+rVV10": -8.26, "HSE06-D3(BJ)": -7.89, "rev-vdW-DF2": -7.68, "RPBE": -6.99}], "agreement": {"margin": 0.03, "all methods but RPBE": {"on_each_member's_sign": {"agree": 2, "disagree": 0}, "on_each_pair's_order": {"agree": 1, "disagree": 0}}, "all methods": {"on_each_member's_sign": {"agree": 2, "disagree": 0}, "on_each_pair's_order": {"agree": 1, "disagree": 0}}, "HSE06-D3(BJ) against r²SCAN+rVV10": {"on_each_member's_sign": {"agree": 2, "disagree": 0}, "on_each_pair's_order": {"agree": 1, "disagree": 0}, "mean_difference": 0.33, "mean_absolute_difference_as_percent_of_the_mean_size": 4.2, "mean_absolute_difference_in_changes_between_members_as_percent_of_their_mean_size": 9.5}, "rev-vdW-DF2 against r²SCAN+rVV10": {"on_each_member's_sign": {"agree": 2, "disagree": 0}, "on_each_pair's_order": {"agree": 1, "disagree": 0}, "mean_difference": 0.52, "mean_absolute_difference_as_percent_of_the_mean_size": 6.6, "mean_absolute_difference_in_changes_between_members_as_percent_of_their_mean_size": 14.3}, "RPBE against r²SCAN+rVV10": {"on_each_member's_sign": {"agree": 2, "disagree": 0}, "on_each_pair's_order": {"agree": 1, "disagree": 0}, "mean_difference": 1.31, "mean_absolute_difference_as_percent_of_the_mean_size": 16.8, "mean_absolute_difference_in_changes_between_members_as_percent_of_their_mean_size": 10.7}}}]}